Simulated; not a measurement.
{"formula": "Ni2CuZn", "space_group": "P4/mmm", "property": "Bader charges", "method": {"name": "r²SCAN, with Bader's analysis of the density", "program": "our DFT code", "known_error": "In our tests on over 100 crystals, our DFT code's and VASP's mean charges of an element differed by 0.01 e in the median, and by about 0.3 e at most, in perchlorates, where our DFT code's match a calculation with all the electrons."}, "notes": ["A Bader charge is not an oxidation state: in a salt it's usually smaller, and in an alloy it also counts how the atoms share the space.", "Our own script averages the atoms' charges, and gives any maximum of the density on a bond between two like atoms of a non-metal or metalloid to those atoms.", "Electrons between the atoms, as in an electride, count as an atom's unless the density has a maximum there."], "caution": "The crystal's structure or ground state is in some doubt; see the notes after the results.", "structure": {"cell": {"a": 3.622, "c": 3.418}, "sites": [["Ni", "2e", 0, 0.5, 0.5], ["Cu", "1a", 0, 0, 0], ["Zn", "1c", 0.5, 0.5, 0]], "relaxed_in": "r²SCAN", "starting_structure": "a calculated one from the Alexandria database"}, "values": {"mean_charges_e": {"Ni": -0.13, "Cu": -0.03, "Zn": 0.3}, "mean_basin_volumes_Å3": {"Ni": 11.5, "Cu": 11.1, "Zn": 10.7}}, "ground_state": {"method": "r²SCAN", "program": "our DFT code", "energy_above_hull_meV_per_atom": 30, "magnetic_order": "none"}, "notes_on_the_results": {"notes": ["The remaining notes are on the crystal's structure and ground state.", "Another structure of this formula, one from the Materials Project in space group Fm-3m, lies 8 meV per atom below the crystal."]}, "run_times": {"this_property": ["Our DFT code, r²SCAN single point with Bader charges (4 atoms, 4,536 k-points): 39 s on 4 vCPUs (Intel Xeon)."]}}